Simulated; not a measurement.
{"title": "On fluorinated α-Al₂O₃(0001), with 15.3 F per nm², AlCl(CH₃)₂ hands one CH₃ to one Al atom that has 1 already, and leaves with one of the surface's halogen atoms", "sort": "barrier of a ligand exchange", "process": "A model of a step in thermal atomic layer etching. Materials and reagents are varied systematically, so this pair needn't be a known or workable etch.", "equation": "F* + AlCl(CH₃)₂ → CH₃* + AlFCl(CH₃)", "notation": "A star marks what is bound to the surface. Each gas is the one written molecule, though some would condense or form dimers, as those of Al and Ga do strongly.", "surface": "fluorinated α-Al₂O₃(0001), with 15.3 F per nm². The reacting atom is one of the top Al atoms, chosen for its bonds to F. Before any exchange it has 3 O and 3 F as neighbours, of which no F is terminal. Only paths that hand the ligand to that atom were searched. It already carries 1 CH₃ in place of as many of the surface's F, in the lowest form that a search with the potential and DFT's relaxations found.", "series": [{"series": "On fluorides and fluorinated surfaces, AlCl(CH₃)₂ hands one CH₃ to a metal atom that has 1 already, and leaves with one of the surface's halogen atoms", "what_changes": "the surface", "here": "fluorinated α-Al₂O₃(0001), with 15.3 F per nm²"}, {"series": "On fluorinated α-Al₂O₃(0001), with 15.3 F per nm², AlCl(CH₃)₂ hands one CH₃ after another to one Al atom", "what_changes": "the number that the atom has already", "here": 1}], "method": {"slab": "The slab was cut from the bulk crystal, with 4 Al–O₃–Al layers, of which the lowest is held. Each outer Al and its three O were replaced by three F. Its back has the same ending, which is held too. For this record DFT relaxed all but the 28 held atoms of the slab's 129 (Al₄₂CH₃O₄₂F₄₁), in a periodic cell of 12.58 by 12.58 Å at 120° (1.37 nm²) that is 22.5 Å high.", "dft": "Plane-wave PAW DFT, with a cutoff of 570 eV (around which the plane waves fade out), the Γ point alone, Gaussian smearing of 0.02 eV and a dipole correction. Each gas is one molecule in a box, at the same cutoff. Structures were converged on r²SCAN+rVV10's own forces, to 0.03 eV/Å unless a doubt says otherwise, by our optimiser, in which a learned potential only chooses the next point. Each energy is then a single point with a search for lower electronic states, magnetic ones included. The values in HSE06-D3(BJ), rev-vdW-DF2, RPBE and ωB97M-V are such single points on r²SCAN+rVV10's structures, and not those methods' own minima or saddles. RPBE has no dispersion term, so can put a state that dispersion binds, as it does a large adsorbed molecule, far too high.", "search": "Paths were searched with the potential PET-MAD (PET-MAD-S 1.6, learned from r²SCAN without spin), with D3(BJ) added. From 32 choices of reacting atoms it relaxed 282 poses with the bonds half made, tried to climb from 51 of them to saddles, and drove the bonds from 52 other starts, and found 4 paths, repeats included. The choices were of these sorts: Al goes to a bridging F of the same Al atom; Al goes to a bridging F that isn't bonded to that Al atom. 4 of the lowest paths were then tried in DFT. The record gives one that runs downhill from the gas if there is one, and otherwise the lowest, preferring those without side reactions. Each saddle has a negative curvature in DFT, and was followed down on both sides. A lower path, or another reaction altogether, may exist. Any barrier between the gas and the path's start wasn't searched for in DFT. Where a path's products lie above its saddle, it was ranked mostly by their energy in the potential.", "zero_point_terms": "They are harmonic, from the vibrations of 15 atoms at and around the reacting bonds, with all the others held. None is given for a value whose free molecule isn't wholly among those atoms.", "warnings": "The optimiser's points go through the program's interface for dynamics, which can warn of a trajectory's energy whenever the search jumps to an unrelated structure. A real change of electronic state at a given structure shows against its single point, and is then listed as a doubt."}, "known_errors": ["This sort missed our check against the temperatures at which chlorosilanes begin to exchange Cl for F on fluoride powders, which tests only an order. Over 14 cases, the path's highest point over the free reagent in r²SCAN+rVV10 put 16 of 22 like pairs (73%) in the measured order, where the mark was 75% and chance gives 50%. No other reagent or sort of surface was tested. Si(CH₃)₄, which doesn't react, lay above SiCl₄ on 5 of the 5 fluorides that have both values, where the mark was 5 of 6. No single step's measured barrier was found.", "A search with twice the effort and another seed led DFT to a highest saddle or a product over 0.1 eV lower in 8 of 28 repeated cases (by up to 1.19 eV), and to another sort of outcome in 3. On bare oxides alone, it found a lower one in 4 of 7. A finer k-mesh changed 14 cases' energies by 0.003 eV on average (0.4% of their mean size), and by at most 0.01.", "Molecules and crystals passed our check of the changes between like cases, against measured or tabulated enthalpies, which include the vibrations that these energies lack. r²SCAN+rVV10's mean errors, with their shares of the enthalpies' mean size, were 0.17 eV (5%) for 19 sublimations of halides, 0.10 eV (9%) for 13 gaseous dimers and adducts, 0.31 eV (33%) for 9 gas reactions that each exchange two to four F for Cl (half of it from InF₃ alone) and 0.33 eV (35%) for 4 reactions that form gaseous acetylacetonates. In the first two groups its values mostly lie above the enthalpies. On r²SCAN+rVV10's structures the four shares were 4, 8, 50 and 52% in HSE06-D3(BJ); 11, 10, 39 and 46% in rev-vdW-DF2; 43, 42, 41 and 53% in RPBE; 4, 5, 35 and 24% in ωB97M-V.", "Energies are electronic ones, extrapolated to no smearing, with no zero-point, thermal or entropy terms and no spin–orbit coupling. They hold for this slab and coverage, and the slab's size wasn't varied for this case.", "No deeper bound state was searched for in this case."], "doubts": ["Its metal atoms are sixfold, under a closed layer of bridging F, so it's probably far less reactive than a rough fluorinated surface.", "Some of these results are doubtful; see the notes after them."], "reacting_bonds": {"site_and_mechanism": "Al goes to a bridging F of the same Al atom", "bonds_to_form": ["C132–Al104", "Al130–F113"], "bonds_to_break": ["Al130–C132"], "bonds_free_to_break_or_stay": ["F113–Al104"]}, "outcome": "Three saddles were found on the path. The step's largest rise is from the adsorbed complex to the products apart.", "values": [{"quantity": "barrier, with further reactions", "definition": "The energy of saddle 1 less that of the adsorbed complex. It's the path's largest rise from a minimum to a later saddle. The path itself starts 0.03 eV above the latter, and no barrier between those two was calculated. It isn't that of the equation as written, since other bonds have changed too (in saddle 1, Al92–C126 parted).", "eV": {"r²SCAN+rVV10": 1.8, "HSE06-D3(BJ)": 1.9, "rev-vdW-DF2": 1.63, "RPBE": 1.55, "ωB97M-V": 1.71}, "agreement": "The slab's 4 methods with dispersion span 0.27 eV, or 15% of r²SCAN+rVV10's value.", "zero_point_term_to_add_eV": {"r²SCAN+rVV10": -0.01}}, {"quantity": "saddle's energy from the gas, with further reactions", "definition": "The energy of saddle 1 less that of the reactants apart. It's negative where the saddle lies below the gas's level. It isn't that of the equation as written, since other bonds have changed too (in saddle 1, Al92–C126 parted).", "eV": {"r²SCAN+rVV10": 1.34, "HSE06-D3(BJ)": 1.33, "rev-vdW-DF2": 1.24, "RPBE": 1.79, "ωB97M-V": 1.22}, "agreement": "The slab's 4 methods with dispersion agree on the sign, and span 0.12 eV, or 9% of r²SCAN+rVV10's value. RPBE, without dispersion, has the same sign as r²SCAN+rVV10."}, {"quantity": "reverse barrier, with further reactions", "definition": "The energy of saddle 1 less that of the path's end. It's the largest such rise on the way back from the path's end. It isn't that of the equation as written, since other bonds have changed too (in saddle 1, Al92–C126 parted; in the path's end, Al92–C126 parted).", "eV": {"r²SCAN+rVV10": 0.88, "HSE06-D3(BJ)": 0.93, "rev-vdW-DF2": 0.96, "RPBE": 1.37, "ωB97M-V": 0.85}, "agreement": "The slab's 4 methods with dispersion span 0.11 eV, or 12% of r²SCAN+rVV10's value.", "zero_point_term_to_add_eV": {"r²SCAN+rVV10": -0.01}}, {"quantity": "largest rise, with further reactions", "definition": "Each method's own largest rise from one state to a later one, between the reactants and the products, among the states that it calculated. In r²SCAN+rVV10 it's from the adsorbed complex to the products apart. It isn't that of the equation as written, since other bonds have changed too (in the surface after the step, Al92–C126 parted).", "eV": {"r²SCAN+rVV10": 2.36, "HSE06-D3(BJ)": 2.39, "rev-vdW-DF2": 1.85, "RPBE": 1.79, "ωB97M-V": 2.26}, "agreement": "The slab's 4 methods with dispersion span 0.54 eV, or 23% of r²SCAN+rVV10's value."}, {"quantity": "adsorption energy", "definition": "The energy of the adsorbed complex less that of the reactants apart. It's negative where the gas binds, before it reacts. Only places near the reacting sites were searched.", "eV": {"r²SCAN+rVV10": -0.46, "HSE06-D3(BJ)": -0.56, "rev-vdW-DF2": -0.39, "RPBE": 0.23, "ωB97M-V": -0.49}, "agreement": "The slab's 4 methods with dispersion agree on the sign, and span 0.17 eV, or 37% of r²SCAN+rVV10's value. RPBE, without dispersion, has the opposite sign to r²SCAN+rVV10."}, {"quantity": "reaction energy, with further reactions", "definition": "The energy of the products apart less that of the reactants apart. It's negative where the step releases energy. The surface after was relaxed from this path's end, and may not be in its lowest form. It isn't that of the equation as written, since other bonds have changed too (in the surface after the step, Al92–C126 parted).", "eV": {"r²SCAN+rVV10": 1.9, "HSE06-D3(BJ)": 1.83, "rev-vdW-DF2": 1.46, "RPBE": 0.82, "ωB97M-V": 1.76}, "agreement": "The slab's 4 methods with dispersion agree on the sign, and span 0.44 eV, or 23% of r²SCAN+rVV10's value. RPBE, without dispersion, has the same sign as r²SCAN+rVV10."}, {"quantity": "reaction energy before anything leaves, with further reactions", "definition": "The energy of the path's end less that of the reactants apart. It isn't that of the equation as written, since other bonds have changed too (in the path's end, Al92–C126 parted).", "eV": {"r²SCAN+rVV10": 0.46, "HSE06-D3(BJ)": 0.4, "rev-vdW-DF2": 0.27, "RPBE": 0.41, "ωB97M-V": 0.37}, "agreement": "The slab's 4 methods with dispersion agree on the sign, and span 0.19 eV, or 41% of r²SCAN+rVV10's value. RPBE, without dispersion, has the same sign as r²SCAN+rVV10."}, {"quantity": "desorption energy of what leaves, with further reactions", "definition": "The energy of the products apart less that of the path's end. It includes the surface's relaxation afterwards, and no barrier to it was searched for. It isn't that of the equation as written, since other bonds have changed too (in the surface after the step, Al92–C126 parted; in the path's end, Al92–C126 parted).", "eV": {"r²SCAN+rVV10": 1.44, "HSE06-D3(BJ)": 1.43, "rev-vdW-DF2": 1.18, "RPBE": 0.41, "ωB97M-V": 1.39}, "agreement": "The slab's 4 methods with dispersion agree on the sign, and span 0.26 eV, or 18% of r²SCAN+rVV10's value. RPBE, without dispersion, has the same sign as r²SCAN+rVV10."}, {"quantity": "reaction energy once the surface has settled", "definition": "The same equation's energy, with the surface after in the lowest form that a separate search found for the ligand on that atom. It was relaxed by DFT, at a cutoff of 570 eV throughout, and no path to it was calculated. This record's doubts don't cover that form.", "eV": {"r²SCAN+rVV10": 1.28, "rev-vdW-DF2": 1.2, "RPBE": 1.45, "HSE06-D3(BJ)": 1.18, "ωB97M-V": 1.23}, "agreement": "The slab's 4 methods with dispersion agree on the sign, and span 0.10 eV, or 8% of r²SCAN+rVV10's value. RPBE, without dispersion, has the same sign as r²SCAN+rVV10."}], "notes": ["Where two minima follow each other on the path, the saddle between them wasn't located. They can differ in conformation or in bonding.", "No rate is given, since the barrier or the vibrations that were calculated don't support one."], "states": {"about": "All of these are r²SCAN+rVV10's, unless a key names another method. An atom's number is its place in the cell, and a bonded neighbour is any atom within about 1.3 times the sum of the covalent radii, which at a saddle can be a mere contact. Energies count from the surface before the step, with any arriving gas far away. An imaginary wavenumber is from DFT's curvature along a direction that the optimiser's model gave, so its size is a lower limit. Stiff vibrations are the harmonic ones above 1300 cm⁻¹, of the atoms around the reacting bonds alone. A slab's gap and edges are those of the whole thin slab at its k-points, surface states and underside included, so they aren't the material's own. Where a molecule has no bound empty level, its LUMO is a state of its box. The dipole is the whole cell's, and is positive where its positive end is on top. A bond is called parted once it's over a fifth longer than at first, so its atoms can still be bonded neighbours.", "in_order": [{"state": "the surface before the step", "is": "a minimum", "lengths_Å": {"F113–Al104": 1.79}, "bonded_neighbours_Å": {"Al104": "F116 1.77, F113 1.79, O79 1.92, O73 1.94, O74 1.99, C126 2.03", "F113": "Al104 1.79, Al95 1.83"}, "bader_charges_e": {"Al104": 2.58, "F113": -0.9}, "gap_eV": {"r²SCAN+rVV10": 7.04, "HSE06-D3(BJ)": 7.82}, "band_edges_from_the_vacuum_eV": {"r²SCAN+rVV10": {"highest_filled": -8.41, "lowest_empty": -1.37}, "HSE06-D3(BJ)": {"highest_filled": -9.08, "lowest_empty": -1.25}}, "dipole_e_Å": 0.14}, {"state": "the arriving gas", "is": "a molecule of AlC₂H₆Cl", "lengths_Å": {"Al130–C132": 1.94}, "stiff_vibrations_per_cm": [1443, 1444, 3025, 3088, 3107], "bonded_neighbours_Å": {"Al130": "C136 1.94, C132 1.94, Cl131 2.11", "C132": "H133 1.09, H135 1.09, H134 1.09, Al130 1.94"}, "bader_charges_e": {"Al130": 2.36, "C132": -0.77}, "homo_lumo_gap_eV": {"r²SCAN+rVV10": 5.82, "HSE06-D3(BJ)": 6.49}}, {"state": "the adsorbed complex", "is": "a minimum off the path, the lowest that was found with the gas whole, which may lie at another site", "energy_eV": -0.46, "lengths_Å": {"Al130–C132": 1.94, "Al130–F120": 2.75, "Al130–Al101": 4.02}, "stiff_vibrations_per_cm": [1442, 1444, 3012, 3086, 3118], "bonded_neighbours_Å": {"Al101": "F115 1.75, F111 1.75, F120 1.78, O83 1.91, O75 1.91, O84 1.92", "F120": "Al101 1.78, Al97 1.89", "Al130": "C132 1.94, C136 1.94, Cl131 2.12", "C132": "H135 1.09, H133 1.09, H134 1.10, Al130 1.94"}, "bader_charges_e": {"Al101": 2.62, "F120": -0.91, "Al130": 2.37, "C132": -0.76, "sum over the atoms from the gas": 0.03}, "gap_eV": {"r²SCAN+rVV10": 5.24, "HSE06-D3(BJ)": 5.97}, "dipole_e_Å": -0.01}, {"state": "the path's start", "is": "a minimum", "energy_eV": -0.43, "lengths_Å": {"C132–Al104": 4.45, "Al130–F113": 3.86, "Al130–C132": 1.94, "F113–Al104": 1.79}}, {"state": "saddle 1", "is": "a saddle", "energy_eV": 1.34, "lengths_Å": {"C132–Al104": 2.66, "Al130–F113": 2.77, "Al130–C132": 1.97, "F113–Al104": 1.7}, "angles_deg": {"Al130–C132–Al104": 92, "F113–Al104–C132": 90, "C132–Al130–F113": 82, "Al104–F113–Al130": 94}, "imaginary_wavenumber_per_cm": 177, "stiff_vibrations_per_cm": [1437, 1463, 2966, 3049, 3137], "bonded_neighbours_Å": {"Al104": "F116 1.69, F113 1.70, C126 1.91", "F113": "Al104 1.70, Al95 1.97", "Al130": "C136 1.93, C132 1.97, Cl131 2.10", "C132": "H134 1.09, H133 1.09, H135 1.10, Al130 1.97"}, "bader_charges_e": {"Al104": 2.49, "F113": -0.93, "Al130": 2.38, "C132": -0.82}, "gap_eV": {"r²SCAN+rVV10": 5.76, "HSE06-D3(BJ)": 6.51}, "dipole_e_Å": 0.69, "other_bonds_since_the_reactants": "O73–Al104, O74–Al104, O79–Al104 and Al92–C126 parted"}, {"state": "intermediate 1", "is": "a minimum", "energy_eV": 0.7, "lengths_Å": {"C132–Al104": 2.06, "Al130–F113": 2.92, "Al130–C132": 2.15, "F113–Al104": 1.73}, "other_bonds_since_the_reactants": "F109–Al130 formed, and O73–Al104, O74–Al104, O79–Al104, Al92–C126 and Al94–F109 parted"}, {"state": "intermediate 2", "is": "a minimum", "energy_eV": 0.73, "lengths_Å": {"C132–Al104": 2.06, "Al130–F113": 2.73, "Al130–C132": 2.19, "F113–Al104": 1.74}, "other_bonds_since_the_reactants": "F119–Al130 formed, and O73–Al104, O74–Al104, O79–Al104, Al92–C126 and Al95–F119 parted"}, {"state": "saddle 2", "is": "a saddle", "energy_eV": 0.94, "lengths_Å": {"C132–Al104": 2.04, "Al130–F113": 1.95, "Al130–C132": 2.2, "F113–Al104": 1.82}, "angles_deg": {"Al130–C132–Al104": 79, "F113–Al104–C132": 91, "C132–Al130–F113": 83, "Al104–F113–Al130": 92}, "imaginary_wavenumber_per_cm": 37, "stiff_vibrations_per_cm": [1420, 1443, 2929, 3051, 3115], "bonded_neighbours_Å": {"Al104": "F116 1.71, F113 1.82, C126 1.92, C132 2.04", "F113": "Al104 1.82, Al130 1.95, Al95 2.22", "Al130": "C136 1.92, C132 2.20, F113 1.95, Cl131 2.10", "C132": "H134 1.09, H135 1.09, H133 1.11, Al104 2.04, Al130 2.20"}, "bader_charges_e": {"Al104": 2.49, "F113": -0.94, "Al130": 2.44, "C132": -0.95}, "gap_eV": {"r²SCAN+rVV10": 6.35, "HSE06-D3(BJ)": 7.08}, "dipole_e_Å": 0.88, "other_bonds_since_the_reactants": "O73–Al104, O74–Al104, O79–Al104, Al92–C126 and Al95–F113 parted"}, {"state": "intermediate 3", "is": "a minimum", "energy_eV": 0.81, "lengths_Å": {"C132–Al104": 2.05, "Al130–F113": 1.82, "Al130–C132": 2.16, "F113–Al104": 1.79}, "other_bonds_since_the_reactants": "O73–Al104, O74–Al104, O79–Al104, Al92–C126 and Al95–F113 parted"}, {"state": "saddle 3", "is": "a saddle", "energy_eV": 0.92, "lengths_Å": {"C132–Al104": 1.99, "Al130–F113": 1.85, "Al130–C132": 2.43, "F113–Al104": 1.81}, "angles_deg": {"Al130–C132–Al104": 79, "F113–Al104–C132": 97, "C132–Al130–F113": 82, "Al104–F113–Al130": 101}, "imaginary_wavenumber_per_cm": 119, "stiff_vibrations_per_cm": [1430, 1442, 2950, 3052, 3125], "bonded_neighbours_Å": {"Al104": "F116 1.73, F113 1.81, C126 1.92, C132 1.99", "F113": "Al104 1.81, Al130 1.85", "Al130": "F113 1.85, F109 2.31, C136 1.93, C132 2.43, Cl131 2.10", "C132": "H134 1.09, H135 1.09, H133 1.10, Al104 1.99, Al130 2.43"}, "bader_charges_e": {"Al104": 2.49, "F113": -0.94, "Al130": 2.46, "C132": -0.9}, "gap_eV": {"r²SCAN+rVV10": 6.32, "HSE06-D3(BJ)": 7.04}, "dipole_e_Å": 0.69, "other_bonds_since_the_reactants": "F109–Al130 formed, and O73–Al104, O74–Al104, O79–Al104, Al92–C126 and Al95–F113 parted"}, {"state": "the path's end", "is": "a minimum", "energy_eV": 0.46, "lengths_Å": {"C132–Al104": 1.93, "Al130–F113": 1.77, "Al130–C132": 3.95, "F113–Al104": 1.86}, "stiff_vibrations_per_cm": [1442, 1446, 3024, 3087, 3100], "bonded_neighbours_Å": {"Al104": "F116 1.77, F113 1.86, C132 1.93, C126 1.94", "F113": "Al130 1.77, Al104 1.86", "Al130": "F113 1.77, F109 1.90, C136 1.92, Cl131 2.09", "C132": "H134 1.09, H135 1.09, H133 1.09, Al104 1.93"}, "bader_charges_e": {"Al104": 2.47, "F113": -0.93, "Al130": 2.49, "C132": -0.77}, "gap_eV": {"r²SCAN+rVV10": 5.38, "HSE06-D3(BJ)": 6.18}, "dipole_e_Å": 0.32, "other_bonds_since_the_reactants": "F109–Al130 formed, and O73–Al104, O74–Al104, O79–Al104, Al92–C126 and Al95–F113 parted"}, {"state": "the surface after the step", "is": "a minimum", "lengths_Å": {"C132–Al104": 1.93}, "stiff_vibrations_per_cm": [1446, 1448, 3023, 3097, 3098], "bonded_neighbours_Å": {"Al104": "F116 1.75, F114 1.94, C132 1.93, C126 1.94", "C132": "H134 1.09, H135 1.09, H133 1.09, Al104 1.93"}, "bader_charges_e": {"Al104": 2.46, "C132": -0.77}, "gap_eV": {"r²SCAN+rVV10": 5.81, "HSE06-D3(BJ)": 6.59}, "band_edges_from_the_vacuum_eV": {"r²SCAN+rVV10": {"highest_filled": -7.2, "lowest_empty": -1.39}, "HSE06-D3(BJ)": {"highest_filled": -7.84, "lowest_empty": -1.25}}, "dipole_e_Å": 0.47, "other_bonds_since_the_reactants": "Al104–F114 formed, and O73–Al104, O74–Al104, O79–Al104 and Al92–C126 parted"}, {"state": "the leaving gas", "is": "a molecule of AlCH₃ClF", "lengths_Å": {"Al130–F113": 1.64}, "bonded_neighbours_Å": {"F113": "Al130 1.64", "Al130": "F113 1.64, C136 1.92, Cl131 2.09"}, "bader_charges_e": {"F113": -0.89, "Al130": 2.44}, "homo_lumo_gap_eV": {"r²SCAN+rVV10": 6.89, "HSE06-D3(BJ)": 7.41}}]}, "structures": {"about": "Positions in Å of the reacting groups and the atoms that hold them, with the vacuum along +z. The minima and saddles are r²SCAN+rVV10's. The slab is periodic in its plane, so two bonded atoms may be printed a cell apart.", "the path's start": "O73 1.10 0.97 10.26; O74 0.27 -1.44 10.24; O79 -1.39 0.49 10.26; Al95 2.70 0.50 11.14; Al104 -0.02 0.05 11.53; F109 3.46 -2.71 12.30; F113 1.55 -0.39 12.25; F116 -1.04 -1.19 12.30; C126 -0.38 1.50 12.89; Al130 0.56 -2.81 15.10; Cl131 0.64 -4.92 15.23; C132 -1.19 -2.00 15.30; H133 -1.23 -0.94 15.03; H134 -1.96 -2.52 14.73; H135 -1.48 -2.07 16.36; C136 2.26 -1.88 15.19; H137 2.28 -0.93 14.66; H138 2.47 -1.66 16.24; H139 3.08 -2.50 14.82", "saddle 1": "O73 1.14 1.00 10.29; O74 0.29 -1.51 10.21; O79 -1.43 0.52 10.26; Al95 2.67 0.51 11.08; Al104 0.03 -0.04 12.71; F109 3.47 -2.69 12.33; F113 1.64 -0.52 12.40; F116 -1.15 -1.19 12.34; C126 -0.15 1.60 13.67; Al130 1.95 -1.75 14.86; Cl131 2.39 -3.76 15.28; C132 0.00 -1.51 14.92; H133 -0.62 -0.62 14.80; H134 -0.55 -2.37 14.53; H135 -0.04 -1.62 16.02; C136 3.27 -0.39 15.20; H137 3.06 0.57 14.72; H138 3.33 -0.22 16.28; H139 4.26 -0.70 14.88", "saddle 2": "O73 1.15 1.01 10.24; O74 0.30 -1.51 10.21; O79 -1.45 0.52 10.21; Al95 2.64 0.54 11.03; Al104 -0.03 -0.32 13.58; F109 3.43 -2.73 12.27; F113 1.58 -0.39 12.74; F116 -1.04 -1.16 12.48; C126 -0.56 1.40 14.23; Al130 2.51 -0.59 14.44; Cl131 3.86 -2.07 15.08; C132 0.64 -1.56 15.06; H133 -0.46 -1.68 15.18; H134 0.98 -2.57 14.84; H135 0.92 -1.30 16.08; C136 2.79 1.18 15.16; H137 2.11 1.95 14.82; H138 2.74 1.13 16.25; H139 3.81 1.49 14.90", "saddle 3": "O73 1.17 0.99 10.24; O74 0.30 -1.52 10.21; O79 -1.45 0.52 10.21; Al95 2.69 0.56 10.99; Al104 -0.01 -0.44 13.60; F109 3.44 -2.66 12.42; F113 1.57 -0.94 12.89; F116 -1.07 -1.16 12.44; C126 -0.10 1.46 13.82; Al130 2.28 -1.94 14.28; Cl131 2.20 -3.93 14.96; C132 0.08 -1.57 15.23; H133 -0.73 -0.96 15.67; H134 -0.32 -2.58 15.13; H135 0.80 -1.58 16.05; C136 3.53 -0.75 15.14; H137 3.34 0.30 14.93; H138 3.50 -0.90 16.22; H139 4.56 -0.96 14.82", "the path's end": "O73 1.16 1.00 10.22; O74 0.31 -1.52 10.20; O79 -1.45 0.52 10.20; Al95 2.68 0.58 10.97; Al104 -0.29 -0.60 13.94; F109 3.43 -2.61 12.52; F113 1.46 -1.15 13.63; F116 -1.01 -1.15 12.42; C126 -0.13 1.33 13.81; Al130 2.79 -2.15 14.25; Cl131 2.01 -3.88 15.12; C132 -0.96 -1.66 15.41; H133 -1.99 -1.39 15.64; H134 -0.94 -2.73 15.19; H135 -0.39 -1.52 16.34; C136 4.13 -1.10 15.14; H137 4.01 -0.03 14.96; H138 4.08 -1.27 16.22; H139 5.15 -1.37 14.83"}, "notes_on_the_results": {"doubts": ["By saddle 1, Al92–C126 parted too. The equation doesn't show that, and the energies include it.", "The highest saddle lies 0.8 eV above the top of the potential's best path. Either the potential is that far off here, or DFT has lost a lower route.", "By the surface after the step, Al104 has lost 3 further bonds and risen 2.0 Å. So this path also pulls that atom from its site, and says little about the step at a more open one.", "By saddle 1, Al92–C126 parted too. The equation doesn't show that, so the barrier may be partly another reaction's.", "DFT also converged a saddle 0.58 eV lower, on a proposed path that it didn't follow. That may belong to only a part of the step or lead to a poorer product, or the barrier may be that much lower.", "This path leaves the surface 0.62 eV above its lowest form, so its reaction energy, and any rise to its products, overstate what the exchange has to cost."]}, "run_times": ["search for low forms with the learned potential PET-MAD and D3(BJ), 2 runs (129 to 132 atoms): 1,167 to 1,367 s each on 16 vCPUs (AMD EPYC, Intel Xeon).", "r²SCAN+rVV10 relaxation, with the learned potential PET-MAD choosing the steps, 11 runs (126 to 139 atoms): 31 to 160 s each on 16 vCPUs (AMD EPYC, Intel Xeon).", "r²SCAN+rVV10 single point, with a search for lower electronic states, 19 runs (126 to 139 atoms): 44 to 172 s each on 16 vCPUs (AMD EPYC, Intel Xeon).", "search for a molecule's low forms with the learned potential OrbMol-v2, 2 runs (7 to 10 atoms): 16 to 21 s each on 8 vCPUs (AMD EPYC).", "search for the step's paths with the learned potential PET-MAD and D3(BJ) (139 atoms): 11,029 s on 16 vCPUs (Intel Xeon).", "r²SCAN+rVV10 relaxation of a molecule in the DFT code, with the learned potential PET-MAD choosing the steps, 3 runs (7 to 10 atoms): 19 to 46 s each on 8 vCPUs (AMD EPYC, Intel Xeon).", "r²SCAN+rVV10 single point of a molecule in the DFT code, with a search for lower electronic states, 5 runs (7 to 10 atoms): 25 to 54 s each on 8 vCPUs (AMD EPYC, AMD EPYC 9755).", "r²SCAN+rVV10 search for saddles and their ends in the DFT code, with the learned potential PET-MAD choosing the steps (139 atoms): 2,020 s on 16 vCPUs (AMD EPYC).", "rev-vdW-DF2 single point of a molecule in the DFT code, with a search for lower electronic states, 4 runs (7 to 10 atoms): 18 to 56 s each on 8 vCPUs (AMD EPYC, Intel Xeon).", "RPBE single point of a molecule in the DFT code, with a search for lower electronic states, 4 runs (7 to 10 atoms): 11 to 33 s each on 8 vCPUs (AMD EPYC, Intel Xeon).", "HSE06-D3(BJ) single point of a molecule in the DFT code, with a search for lower electronic states, 4 runs (7 to 10 atoms): 32 to 63 s each on 8 vCPUs (AMD EPYC, Intel Xeon).", "ωB97M-V single point of a molecule in the DFT code, with a search for lower electronic states, 2 runs (7 to 10 atoms): 50 to 145 s each on 8 vCPUs (AMD EPYC, Intel Xeon).", "rev-vdW-DF2 single point, with a search for lower electronic states, 4 runs (126 to 132 atoms): 33 to 71 s each on 16 vCPUs (AMD EPYC).", "RPBE single point, with a search for lower electronic states, 4 runs (126 to 132 atoms): 27 to 49 s each on 16 vCPUs (AMD EPYC, Intel Xeon).", "HSE06-D3(BJ) single point, with a search for lower electronic states (129 atoms): 14 s on one H100.", "ωB97M-V single point, with a search for lower electronic states (129 atoms): 23 s on one H100.", "rev-vdW-DF2 single points on 6 structures in the DFT code, with a search for lower electronic states (139 atoms): 518 s on 16 vCPUs (Intel Xeon).", "RPBE single points on 6 structures in the DFT code, with a search for lower electronic states (139 atoms): 268 s on 16 vCPUs (Intel Xeon).", "HSE06-D3(BJ) single points on 6 structures in the DFT code, with a search for lower electronic states (139 atoms): 108 s on one H100.", "ωB97M-V single points on 6 structures in the DFT code, with a search for lower electronic states (139 atoms): 191 s on one H100.", "r²SCAN+rVV10 force constants by finite differences in the DFT code, 7 runs (129 to 139 atoms): 371 to 1,161 s each on 16 vCPUs (AMD EPYC, Intel Xeon).", "r²SCAN+rVV10 force constants by finite differences in the DFT code, 2 runs (7 to 10 atoms): 150 to 255 s each on 8 vCPUs (AMD EPYC, AMD EPYC 9755).", "HSE06-D3(BJ) single point, with a search for lower electronic states, 3 runs (126 to 132 atoms): 12 to 15 s each on one H200.", "ωB97M-V single point, with a search for lower electronic states, 3 runs (126 to 132 atoms): 24 to 27 s each on one H200.", "r²SCAN+rVV10 relaxation of a molecule in the DFT code, with the learned potential OrbMol-v2 choosing the steps, 2 runs (7 to 10 atoms): 19 to 20 s each on 16 vCPUs (AMD EPYC).", "a run of the DFT code that needed more memory, 2 runs (7 to 10 atoms): 33 to 47 s each on 8 vCPUs (AMD EPYC).", "ωB97M-V single point of a molecule in the DFT code, with a search for lower electronic states, 2 runs (7 to 10 atoms): 16 to 17 s each on one H200."]}